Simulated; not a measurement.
{"formula": "Ba3B2N4", "space_group": "P2_12_12_1", "property": "lattice thermal conductivity", "of": {"temperature_K": 600}, "method": {"name": "the phonons' Boltzmann equation with three-phonon, four-phonon and isotope scattering, and wave-like tunnelling between branches, on forces from r²SCAN", "program": "The DFT code, phono3py 4.13 and FourPhonon 1.3, with our own scripts for the force constants", "known_error": "In our tests near 300 K, some in PBEsol, crystals that were too anharmonic for this method or had imaginary modes came out at 0.3 to 4 times the measured value."}, "notes": ["An element's sites are numbered in the order in which the structure lists them.", "Wavevectors q are in the reciprocal axes of the conventional cell.", "The remaining notes are on the crystal's structure and ground state.", "The gap in r²SCAN is typically 20 to 30% too narrow, by our tests."], "caution": "Some of these results are doubtful; see the notes after them.", "structure": {"cell": {"a": 4.261, "b": 11.063, "c": 14.795}, "sites": [["Ba", "4a", 0.0982, 0.1878, 0.386], ["Ba", "4a", 0.1488, 0.4628, 0.8296], ["Ba", "4a", 0.2263, 0.345, 0.093], ["B", "4a", 0.0952, 0.0002, 0.0209], ["B", "4a", 0.234, 0.1421, 0.7614], ["N", "4a", 0.0678, 0.3995, 0.4954], ["N", "4a", 0.0912, 0.2466, 0.7422], ["N", "4a", 0.148, 0.9662, 0.2839], ["N", "4a", 0.2142, 0.1112, 0.0367]], "relaxed_in": "r²SCAN", "starting_structure": "a measured one from the Crystallography Open Database"}, "values": {"conductivity_W_per_m_K": null}, "ground_state": {"method": "r²SCAN", "program": "dft", "energy_above_hull_meV_per_atom": 0, "magnetic_order": "none"}, "notes_on_the_results": {"notes": ["The conductivity isn't settled, since the calculation gives its phonons a mean width of 14.9% of their frequencies, which is too wide for the method, whose limit is 8%. That width may be the method's error, since the crystal has stiff bonds, with phonons up to 1747 cm⁻¹, and where such bonds swing, as in a molecular ion, this method can overstate four-phonon scattering. Without four-phonon scattering, whose calculated rates are unsure once they are so high, the mean width would be 6.8%. The fitted force constants give no imaginary phonon.", "The solution itself came to 0.78 W/(m K), as a mean over directions. That and the figures below may be far off, and count as no values. In our tests, crystals that were too anharmonic mostly came out at 0.4 to 0.9 times their measured conductivities, but CuI at 4 times. The force constants were fitted to the forces in 70 randomly displaced supercells, with Born charges found by perturbation theory with r²SCAN.", "By direction, the solution came to 0.80 W/(m K) along a, 0.92 along b and 0.63 along c.", "The heat capacity is 1.89 MJ/(m³ K). In displacements as large as classical thermal motion's, the cubic forces are 25% of the harmonic ones. The strongest bonds set that figure, which says little of a loosely held atom. Over all the modes, most of which carry little heat, the phonons' widths are on average 14.9% of their frequencies, and would be 6.8% without four-phonon scattering. Four-phonon collisions make 33% of the scattering of those that carry the heat.", "Half of the heat is carried by phonons below 33 cm⁻¹, and nine tenths below 105, in a spectrum that reaches 1747 and whose widest gap runs from 1056 to 1679. Half is carried by free paths of over 5.1 nm, in modes that hold 0.61% of the heat capacity. Half is carried by phonons that are faster than 1.8 km/s, and half by those that live longer than 2.6 ps. These medians follow whichever modes still carry the heat, so more scattering can raise them.", "By frequency, in steps of 25 cm⁻¹ from zero, the shares of the heat are 31, 38, 13, 7, 4, 1, 0, 0 and 0%, with 5% above 225. By branch, counted from the lowest at each wavevector, the first 6 carry 26, 21, 14, 6, 3 and 2%, and the other 102 together 29%.", "These are the 8 modes with the largest shares of the heat on this mesh of 165 wavevectors, each with its number of equivalent wavevectors, its frequency, speed and lifetime, and their joint share: branch 3 at q = (1/11, 0, 0), ×2, 29 cm⁻¹, 4.0 km/s, 6.8 ps, 5.4%; branch 1 at q = (1/11, 1/5, 1/3), ×8, 23 cm⁻¹, 2.0 km/s, 8.1 ps, 4.8%; branch 3 at q = (0, 1/5, 0), ×2, 27 cm⁻¹, 4.2 km/s, 5.2 ps, 3.6%; branch 2 at q = (1/11, 0, 1/3), ×4, 21 cm⁻¹, 2.0 km/s, 9.1 ps, 3.1%; branch 1 at q = (1/11, 0, 1/3), ×4, 20 cm⁻¹, 1.9 km/s, 9.6 ps, 3.0%; branch 1 at q = (0, 0, 1/3), ×2, 14 cm⁻¹, 1.7 km/s, 15 ps, 2.5%; branch 1 at q = (1/11, 1/5, 0), ×4, 20 cm⁻¹, 2.0 km/s, 7.4 ps, 2.5%; branch 2 at q = (1/11, 1/5, 1/3), ×8, 26 cm⁻¹, 2.0 km/s, 3.9 ps, 2.4%. The modes nearest Γ also stand for the longer waves that the mesh misses, so their shares, and those of the lowest frequencies, depend on the mesh. The four-phonon rates are sampled at random, so the lifetime and share of a mode that is scattered mostly that way can be far off.", "It would be 20% higher without four-phonon scattering, the same with one isotope of each element, and the same by relaxation times, which treat every collision as resisting the flow. Tunnelling between modes gives 65% of it, or 0.51 W/(m K), which is left out of the shares of the heat above. Our own correction for the longest sound waves, which phono3py's mesh samples poorly, gives 6% of the conductivity. In grains of 100 nm, whose walls scatter every phonon, it is 0.76 W/(m K), or 97% as much. That includes 0.51 W/(m K) of tunnelling, which was calculated again with the walls' scattering added to the modes' widths. Of the heat in those grains, tunnelling aside, half is carried below 35 cm⁻¹ and nine tenths below 110, and the lowest three branches carry 57%. With tunnelling, the conductivity within such a grain is 0.77 W/(m K) along a, 0.90 along b and 0.60 along c. Tunnelling isn't calculated again for the mean values without four-phonon scattering and with one isotope of each element, but is held at 0.51 W/(m K).", "By the fitted force constants, the lowest optical mode at Γ is 31 cm⁻¹, with 89% of its kinetic energy on Ba (34% on Ba3 and 30% on Ba2); and the lowest mode of the waves that double the cell, at q = (0, 0, 1/2), is 20 cm⁻¹, moving the atoms mostly along b, with 85% of its kinetic energy on Ba (31% on Ba3 and 28% on Ba2) and 11% on N. Under 40 cm⁻¹ the fit can be off by tens of cm⁻¹, and can hide a weak instability. A mode can be low because its atoms are heavy, so these shares needn't show which atom is held most loosely.", "At 600 K its phonons are strongly damped. Heat then also shifts their frequencies, which is left out, and can change the value by a third or more. The widths and the four-phonon share may be too high, and the conductivity too low, since the crystal has stiff bonds, with phonons up to 1747 cm⁻¹, and where such bonds swing, as in a molecular ion, this method can overstate four-phonon scattering.", "A separate calculation of its harmonic spectrum, by frozen waves, found no imaginary mode at its own wavevectors."]}, "run_times": {"this_property": ["Drawing of randomly displaced supercells: 4 s on 4 vCPUs (AMD EPYC).", "r²SCAN single point, 74 runs: from 8 s (108 atoms, 1 k-point) to 43 s (180 atoms, 3 k-points) on 16 vCPUs (AMD EPYC), summing to 22 min.", "r²SCAN DFPT permittivity and Born charges with their ground state (36 atoms, 12 k-points, further k-points of its own for the field's response): 38 s on 16 vCPUs (AMD EPYC).", "phono3py and FourPhonon, phonon Boltzmann transport with three-phonon scattering and randomly sampled four-phonon processes, after a fit of force constants to given forces (36 atoms, 165 three-phonon q-points): 13 min on 16 vCPUs (AMD EPYC).", "Together these used 9.3 vCPU-hours."]}}